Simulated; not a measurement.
{"formula": "ScSn5", "space_group": "Cmmm", "property": "optical response and colour of a metal", "method": {"name": "r²SCAN", "program": "dft", "known_error": "In our tests on 21 metals, its reflectance near 633 nm missed the measured one by 4 percentage points in the median, but by 19 to 28 in copper, TiN and AuAl₂, and in an earlier test by 38 in VN."}, "notes": ["The spectrum is that of independent particles, without local fields or spin–orbit coupling. The free electrons' damping isn't calculated, but taken as 0.1 eV. The transitions between bands are smeared by 0.1 eV, and their lifetimes, which would smooth peaks and dips, are left out.", "A reflectance is a flat surface's at normal incidence, and the colour is that of its mirror reflection in daylight. They and ε are means over polarisations. The film is free-standing and has that mean ε, and the sunlight is AM1.5G. The sphere is far smaller than the wavelength, and a value for a range is a mean over photon energy.", "The lowest plasmon is taken as the first energy at which ε₁ rises through zero with an ε₂ under 2, or under 5 if that zero is sharp. The strongest peak of energy loss can lie far higher. Over 8 eV ε₁ often grazes zero, so the plasmon can be many eV wide, and another zero could have counted. Its energy hasn't been tested against measurement.", "The remaining notes are on the crystal's structure and ground state.", "r²SCAN puts grey tin, the reference for Sn, about 0.1 eV per atom too far below white tin, the metal (against the real difference in Mehl et al., arXiv:2010.07168). So a metal's formation energy can be about 0.1 eV too high for each Sn atom, as our fit to measured intermetallics also finds, with a wide scatter. That changes its energy above the hull only where elemental Sn is a competing phase."], "caution": "The crystal's structure or ground state is in some doubt; see the notes after the results.", "structure": {"cell": {"a": 4.325, "b": 15.777, "c": 4.504}, "sites": [["Sc", "2a", 0, 0, 0], ["Sn", "2c", 0.5, 0, 0.5], ["Sn", "4i", 0, 0.3486, 0], ["Sn", "4j", 0, 0.1644, 0.5]], "relaxed_in": "r²SCAN", "starting_structure": "a calculated one from the Alexandria database"}, "values": {"unscreened_plasma_energy_of_free_electrons_eV": 6.49, "least_unscreened_plasma_energy_over_polarisations_eV": 5.89, "polarisation_of_plasmon_and_onset": "along c", "lowest_plasmon_eV": 13.74, "interband_onset_eV": null, "reflectance_percent": {"450 nm": 71, "550 nm": 74, "633 nm": 74, "650 nm": 75}, "permittivity_at_633_nm": {"ε1": -20, "ε2": 27}, "interband_ε2": {"0.5 eV": 135, "0.75 eV": 115, "1 eV": 68, "1.25 eV": 47, "1.5 eV": 38, "2 eV": 26, "3 eV": 15, "5 eV": 4.0}, "plasmonic_quality_−ε1/ε2_at_633_nm": 0.75, "colour_CIELAB": {"L*": 89, "a*": 0, "b*": 2, "C*": 2}, "sunlight_absorbed_by_an_opaque_piece_percent": 22, "daylight_through_a_10_nm_film_percent": 14, "width_of_hyperbolic_range_eV": 0.0, "absorption_of_a_small_sphere_in_water_um2_per_um3": {"400 to 700 nm": 9.2, "700 to 1350 nm": 2.1}, "mean_interband_ε2_from_800_to_2500_nm": 78}, "ground_state": {"method": "r²SCAN", "program": "dft", "energy_above_hull_meV_per_atom": 173, "magnetic_order": "none"}, "notes_on_the_results": {"notes": ["The free electrons' plasma energy is 6.49 eV (6.4 along a, 5.9 along b and 7.2 along c). The plasmon is given for light polarised along c, where the crystal conducts best. With the transitions between bands, the lowest plasmon lies at 13.74 eV, where that polarisation's ε₁ rises through zero and ε₂, with the free electrons' part, is 0.12.", "For light polarised along c, the ε₂ of the transitions between bands is already over 1 at 0.3 eV, the lowest energy that is looked at, so no onset is given. A clear window, in which it stays under 1 just above the plasmon, is looked for only where the plasmon lies under 5 eV.", "The absorption of a small sphere of it in water has no strong, clear peak between 0.5 and 5 eV, but rises to 52 μm² per μm³ by 5 eV. The sphere's plasmon needs ε₁ near −3.5 and a small ε₂.", "The remaining notes are on the crystal's structure and ground state.", "Started from a learned potential's guess instead, DFT relaxes the crystal into another form, with space group Cmmm and 26.25 Å³ per atom, which is 9 meV per atom lower, and which the energy above the hull doesn't count."]}, "run_times": {"this_property": ["r²SCAN single point with independent-particle optics (6 atoms, 400 k-points, 100-point k-mesh for the optics, 90 bands, k·p interpolation between the k-points): 89 s on 4 vCPUs (Intel Xeon)."]}}